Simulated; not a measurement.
{"formula": "Ba7Fe(BO3)6", "space_group": "R-3", "property": "shifts of the vibrations at Γ with pressure", "method": {"name": "harmonic modes at Γ, from force constants by displacements in r²SCAN+U, in cells with 2% less and more volume, with the shape and atoms relaxed, in the same magnetic order", "program": "The DFT code, with our own scripts for the modes and their slopes", "known_error": "In our only test on a metal, Sb, the slope was nearly twice the measured one, while in 14 insulators without moments, half of 62 measured slopes, all under 10 cm⁻¹ per GPa, were met within 0.4."}, "notes": ["A Grüneisen parameter is −d ln ν/d ln V, and a slope is that times the frequency over the bulk modulus, both at zero pressure and 0 K.", "In our tests, two codes' Grüneisen parameters differed by up to 0.15 for lines above 170 cm⁻¹, and mostly by up to 0.4 for those from 90 to 150, and none under 90 was compared. For a line near 90 cm⁻¹ that pressure softens fast, they were −5.9 and −4.4.", "In our tests on 20 non-magnetic metals in r²SCAN, 1.5 times the k-points along each axis changed the highest line's Grüneisen parameter by 3% or less in 18, and by 10 and 14% in the other two.", "The k-points can move a metal's low modes far: in our tests a denser mesh raised one by half in one metal, and made a large imaginary one real in another.", "The remaining notes are on the crystal's structure and ground state.", "r²SCAN+U can choose the wrong magnetic order, or give one to a crystal that really has none."], "caution": "Some of these results are doubtful; see the notes after them.", "structure": {"cell": {"a": 13.056, "c": 9.61}, "sites": [["Ba", "3a", 0, 0, 0], ["Ba", "18f", 0.0425, 0.471, 0.3013], ["Fe", "3b", 0, 0, 0.5], ["B", "18f", 0.059, 0.1914, 0.2531], ["O", "18f", 0.0072, 0.254, 0.2057], ["O", "18f", 0.0367, 0.1479, 0.3893], ["O", "18f", 0.0395, 0.8645, 0.1712]], "relaxed_in": "r²SCAN+U (U = 2.5 eV on Fe)", "starting_structure": "a guess, made by putting other elements into another crystal's structure, and relaxing or resizing it with learned potentials"}, "values": {"highest_mode_slope_cm-1_per_GPa": 4.2, "highest_mode_gruneisen_parameter": 0.22, "least_gruneisen_parameter_of_modes_from_50_cm-1": -0.3, "modes": [{"frequency_cm-1": 62, "symmetry": "Ag", "allowed_in": "Raman", "gruneisen_parameter": 4.6, "slope_cm-1_per_GPa": 4.4, "kinetic_energy_and_motion": "Ba 86%"}, {"frequency_cm-1": 65, "symmetry": "Eu", "allowed_in": "infrared", "gruneisen_parameter": -0.3, "slope_cm-1_per_GPa": -0.3, "kinetic_energy_and_motion": "Ba 89%"}, {"frequency_cm-1": 66, "symmetry": "Au", "allowed_in": "infrared", "gruneisen_parameter": 2.8, "slope_cm-1_per_GPa": 2.8, "kinetic_energy_and_motion": "Ba 90%"}, {"frequency_cm-1": 72, "symmetry": "Eg", "allowed_in": "Raman", "gruneisen_parameter": 1.0, "slope_cm-1_per_GPa": 1.1, "kinetic_energy_and_motion": "Ba 97%"}, {"frequency_cm-1": 77, "symmetry": "Eu", "allowed_in": "infrared", "gruneisen_parameter": 1.2, "slope_cm-1_per_GPa": 1.4, "kinetic_energy_and_motion": "Ba 94%"}, {"frequency_cm-1": 82, "symmetry": "Au", "allowed_in": "infrared", "gruneisen_parameter": 1.3, "slope_cm-1_per_GPa": 1.6, "kinetic_energy_and_motion": "Ba 87%"}, {"frequency_cm-1": 84, "symmetry": "Ag", "allowed_in": "Raman", "gruneisen_parameter": 1.2, "slope_cm-1_per_GPa": 1.5, "kinetic_energy_and_motion": "Ba 83%, O 16%"}, {"frequency_cm-1": 92, "symmetry": "Eg", "allowed_in": "Raman", "gruneisen_parameter": 2.0, "slope_cm-1_per_GPa": 2.9, "kinetic_energy_and_motion": "Ba 95%"}, {"frequency_cm-1": 94, "symmetry": "Au", "allowed_in": "infrared", "gruneisen_parameter": 3.2, "slope_cm-1_per_GPa": 4.6, "kinetic_energy_and_motion": "Ba 83%"}, {"frequency_cm-1": 98, "symmetry": "Ag", "allowed_in": "Raman", "gruneisen_parameter": 1.7, "slope_cm-1_per_GPa": 2.6, "kinetic_energy_and_motion": "Ba 96%"}, {"frequency_cm-1": 110, "symmetry": "Eu", "allowed_in": "infrared", "gruneisen_parameter": 2.2, "slope_cm-1_per_GPa": 3.8, "kinetic_energy_and_motion": "Ba 88%"}, {"frequency_cm-1": 115, "symmetry": "Eg", "allowed_in": "Raman", "gruneisen_parameter": 1.8, "slope_cm-1_per_GPa": 3.2, "kinetic_energy_and_motion": "Ba 91%"}, {"frequency_cm-1": 137, "symmetry": "Au", "allowed_in": "infrared", "gruneisen_parameter": 1.9, "slope_cm-1_per_GPa": 4.0, "kinetic_energy_and_motion": "O 40%, Ba 33%, Fe 21%"}, {"frequency_cm-1": 147, "symmetry": "Eu", "allowed_in": "infrared", "gruneisen_parameter": 1.8, "slope_cm-1_per_GPa": 4.1, "kinetic_energy_and_motion": "O 47%, Ba 27%, Fe 22%"}, {"frequency_cm-1": 153, "symmetry": "Ag", "allowed_in": "Raman", "gruneisen_parameter": 1.9, "slope_cm-1_per_GPa": 4.4, "kinetic_energy_and_motion": "O 75%; shifts BO₃ groups"}, {"frequency_cm-1": 154, "symmetry": "Eg", "allowed_in": "Raman", "gruneisen_parameter": 1.3, "slope_cm-1_per_GPa": 3.0, "kinetic_energy_and_motion": "O 81%; shifts BO₃ groups"}, {"frequency_cm-1": 160, "symmetry": "Eu", "allowed_in": "infrared", "gruneisen_parameter": 1.6, "slope_cm-1_per_GPa": 3.9, "kinetic_energy_and_motion": "O 78%"}, {"frequency_cm-1": 172, "symmetry": "Au", "allowed_in": "infrared", "gruneisen_parameter": 1.77, "slope_cm-1_per_GPa": 4.7, "kinetic_energy_and_motion": "O 79%; shifts BO₃ groups"}, {"frequency_cm-1": 174, "symmetry": "Ag", "allowed_in": "Raman", "gruneisen_parameter": 1.44, "slope_cm-1_per_GPa": 3.9, "kinetic_energy_and_motion": "O 90%"}, {"frequency_cm-1": 180, "symmetry": "Eg", "allowed_in": "Raman", "gruneisen_parameter": 1.59, "slope_cm-1_per_GPa": 4.4, "kinetic_energy_and_motion": "O 91%; turns BO₃ groups"}, {"frequency_cm-1": 184, "symmetry": "Au", "allowed_in": "infrared", "gruneisen_parameter": 1.95, "slope_cm-1_per_GPa": 5.5, "kinetic_energy_and_motion": "O 60%, Fe 29%"}, {"frequency_cm-1": 185, "symmetry": "Eu", "allowed_in": "infrared", "gruneisen_parameter": 1.89, "slope_cm-1_per_GPa": 5.4, "kinetic_energy_and_motion": "O 78%; shifts BO₃ groups"}, {"frequency_cm-1": 199, "symmetry": "Eg", "allowed_in": "Raman", "gruneisen_parameter": 1.75, "slope_cm-1_per_GPa": 5.4, "kinetic_energy_and_motion": "O 94%; turns BO₃ groups"}, {"frequency_cm-1": 200, "symmetry": "Ag", "allowed_in": "Raman", "gruneisen_parameter": 1.83, "slope_cm-1_per_GPa": 5.7, "kinetic_energy_and_motion": "O 88%; turns BO₃ groups"}, {"frequency_cm-1": 223, "symmetry": "Eu", "allowed_in": "infrared", "gruneisen_parameter": 1.64, "slope_cm-1_per_GPa": 5.7, "kinetic_energy_and_motion": "O 88%; turns BO₃ groups"}, {"frequency_cm-1": 227, "symmetry": "Eg", "allowed_in": "Raman", "gruneisen_parameter": 1.51, "slope_cm-1_per_GPa": 5.3, "kinetic_energy_and_motion": "O 82%, B 16%; shifts BO₃ groups"}, {"frequency_cm-1": 228, "symmetry": "Au", "allowed_in": "infrared", "gruneisen_parameter": 1.9, "slope_cm-1_per_GPa": 6.7, "kinetic_energy_and_motion": "O 77%"}, {"frequency_cm-1": 250, "symmetry": "Eu", "allowed_in": "infrared", "gruneisen_parameter": 2.41, "slope_cm-1_per_GPa": 9.3, "kinetic_energy_and_motion": "O 79%"}, {"frequency_cm-1": 252, "symmetry": "Ag", "allowed_in": "Raman", "gruneisen_parameter": 1.42, "slope_cm-1_per_GPa": 5.5, "kinetic_energy_and_motion": "O 80%; shifts BO₃ groups"}, {"frequency_cm-1": 256, "symmetry": "Au", "allowed_in": "infrared", "gruneisen_parameter": 1.77, "slope_cm-1_per_GPa": 7.0, "kinetic_energy_and_motion": "O 59%, Fe 27%"}, {"frequency_cm-1": 263, "symmetry": "Au", "allowed_in": "infrared", "gruneisen_parameter": 1.75, "slope_cm-1_per_GPa": 7.2, "kinetic_energy_and_motion": "O 84%"}, {"frequency_cm-1": 264, "symmetry": "Eg", "allowed_in": "Raman", "gruneisen_parameter": 2.31, "slope_cm-1_per_GPa": 9.5, "kinetic_energy_and_motion": "O 88%"}, {"frequency_cm-1": 267, "symmetry": "Eu", "allowed_in": "infrared", "gruneisen_parameter": 1.94, "slope_cm-1_per_GPa": 8.0, "kinetic_energy_and_motion": "O 53%, Fe 42%"}, {"frequency_cm-1": 270, "symmetry": "Ag", "allowed_in": "Raman", "gruneisen_parameter": 0.25, "slope_cm-1_per_GPa": 1.1, "kinetic_energy_and_motion": "O 88%"}, {"frequency_cm-1": 273, "symmetry": "Eg", "allowed_in": "Raman", "gruneisen_parameter": 1.26, "slope_cm-1_per_GPa": 5.3, "kinetic_energy_and_motion": "O 94%; turns BO₃ groups"}, {"frequency_cm-1": 292, "symmetry": "Eu", "allowed_in": "infrared", "gruneisen_parameter": 1.03, "slope_cm-1_per_GPa": 4.6, "kinetic_energy_and_motion": "O 80%"}, {"frequency_cm-1": 294, "symmetry": "Au", "allowed_in": "infrared", "gruneisen_parameter": 1.23, "slope_cm-1_per_GPa": 5.6, "kinetic_energy_and_motion": "O 96%; turns BO₃ groups"}, {"frequency_cm-1": 326, "symmetry": "Ag", "allowed_in": "Raman", "gruneisen_parameter": 1.8, "slope_cm-1_per_GPa": 9.1, "kinetic_energy_and_motion": "O 92%; turns BO₃ groups"}, {"frequency_cm-1": 528, "symmetry": "Eg", "allowed_in": "Raman", "gruneisen_parameter": 0.18, "slope_cm-1_per_GPa": 1.5, "kinetic_energy_and_motion": "O 90%; bends BO₃ groups"}, {"frequency_cm-1": 531, "symmetry": "Au", "allowed_in": "infrared", "gruneisen_parameter": 0.24, "slope_cm-1_per_GPa": 2.0, "kinetic_energy_and_motion": "O 90%; bends BO₃ groups"}, {"frequency_cm-1": 532, "symmetry": "Ag", "allowed_in": "Raman", "gruneisen_parameter": 0.41, "slope_cm-1_per_GPa": 3.4, "kinetic_energy_and_motion": "O 91%; bends BO₃ groups"}, {"frequency_cm-1": 537, "symmetry": "Eu", "allowed_in": "infrared", "gruneisen_parameter": 0.29, "slope_cm-1_per_GPa": 2.4, "kinetic_energy_and_motion": "O 91%; bends BO₃ groups"}, {"frequency_cm-1": 561, "symmetry": "Au", "allowed_in": "infrared", "gruneisen_parameter": 0.44, "slope_cm-1_per_GPa": 3.8, "kinetic_energy_and_motion": "O 89%; bends BO₃ groups"}, {"frequency_cm-1": 566, "symmetry": "Eg", "allowed_in": "Raman", "gruneisen_parameter": 0.5, "slope_cm-1_per_GPa": 4.4, "kinetic_energy_and_motion": "O 89%; bends BO₃ groups"}, {"frequency_cm-1": 568, "symmetry": "Eu", "allowed_in": "infrared", "gruneisen_parameter": 0.47, "slope_cm-1_per_GPa": 4.1, "kinetic_energy_and_motion": "O 87%; bends BO₃ groups"}, {"frequency_cm-1": 572, "symmetry": "Ag", "allowed_in": "Raman", "gruneisen_parameter": 0.41, "slope_cm-1_per_GPa": 3.6, "kinetic_energy_and_motion": "O 83%, B 17%; bends BO₃ groups"}, {"frequency_cm-1": 739, "symmetry": "Eu", "allowed_in": "infrared", "gruneisen_parameter": -0.09, "slope_cm-1_per_GPa": -1.1, "kinetic_energy_and_motion": "B 81%, O 19%; bends BO₃ groups"}, {"frequency_cm-1": 743, "symmetry": "Au", "allowed_in": "infrared", "gruneisen_parameter": -0.07, "slope_cm-1_per_GPa": -0.8, "kinetic_energy_and_motion": "B 80%, O 20%; bends BO₃ groups"}, {"frequency_cm-1": 749, "symmetry": "Eg", "allowed_in": "Raman", "gruneisen_parameter": -0.07, "slope_cm-1_per_GPa": -0.8, "kinetic_energy_and_motion": "B 79%, O 21%; bends BO₃ groups"}, {"frequency_cm-1": 756, "symmetry": "Ag", "allowed_in": "Raman", "gruneisen_parameter": -0.04, "slope_cm-1_per_GPa": -0.5, "kinetic_energy_and_motion": "B 77%, O 23%; bends BO₃ groups"}, {"frequency_cm-1": 838, "symmetry": "Au", "allowed_in": "infrared", "gruneisen_parameter": 0.42, "slope_cm-1_per_GPa": 5.4, "kinetic_energy_and_motion": "O 97%; stretches B–O symmetrically"}, {"frequency_cm-1": 852, "symmetry": "Eg", "allowed_in": "Raman", "gruneisen_parameter": 0.47, "slope_cm-1_per_GPa": 6.2, "kinetic_energy_and_motion": "O 98%; stretches B–O symmetrically"}, {"frequency_cm-1": 870, "symmetry": "Eu", "allowed_in": "infrared", "gruneisen_parameter": 0.41, "slope_cm-1_per_GPa": 5.5, "kinetic_energy_and_motion": "O 99%; stretches B–O symmetrically"}, {"frequency_cm-1": 916, "symmetry": "Ag", "allowed_in": "Raman", "gruneisen_parameter": 0.16, "slope_cm-1_per_GPa": 2.3, "kinetic_energy_and_motion": "O 100%; stretches B–O symmetrically"}, {"frequency_cm-1": 1137, "symmetry": "Eg", "allowed_in": "Raman", "gruneisen_parameter": 0.31, "slope_cm-1_per_GPa": 5.4, "kinetic_energy_and_motion": "B 71%, O 29%; stretches B–O antisymmetrically"}, {"frequency_cm-1": 1145, "symmetry": "Au", "allowed_in": "infrared", "gruneisen_parameter": 0.38, "slope_cm-1_per_GPa": 6.8, "kinetic_energy_and_motion": "B 72%, O 28%; stretches B–O antisymmetrically"}, {"frequency_cm-1": 1158, "symmetry": "Ag", "allowed_in": "Raman", "gruneisen_parameter": 0.03, "slope_cm-1_per_GPa": 0.6, "kinetic_energy_and_motion": "B 67%, O 33%; stretches B–O antisymmetrically"}, {"frequency_cm-1": 1169, "symmetry": "Eu", "allowed_in": "infrared", "gruneisen_parameter": 0.4, "slope_cm-1_per_GPa": 7.3, "kinetic_energy_and_motion": "B 70%, O 30%; stretches B–O antisymmetrically"}, {"frequency_cm-1": 1241, "symmetry": "Ag", "allowed_in": "Raman", "gruneisen_parameter": 0.22, "slope_cm-1_per_GPa": 4.2, "kinetic_energy_and_motion": "B 72%, O 28%; stretches B–O antisymmetrically"}, {"frequency_cm-1": 1249, "symmetry": "Eu", "allowed_in": "infrared", "gruneisen_parameter": 0.2, "slope_cm-1_per_GPa": 3.8, "kinetic_energy_and_motion": "B 73%, O 27%; stretches B–O antisymmetrically"}, {"frequency_cm-1": 1249, "symmetry": "Eg", "allowed_in": "Raman", "gruneisen_parameter": 0.19, "slope_cm-1_per_GPa": 3.6, "kinetic_energy_and_motion": "B 72%, O 28%; stretches B–O antisymmetrically"}, {"frequency_cm-1": 1251, "symmetry": "Au", "allowed_in": "infrared", "gruneisen_parameter": 0.22, "slope_cm-1_per_GPa": 4.2, "kinetic_energy_and_motion": "B 72%, O 28%; stretches B–O antisymmetrically"}], "bulk_modulus_GPa": 65, "percent_change_of_axes_for_1_percent_of_volume": {"a": 0.43, "c": 0.13}}, "ground_state": {"method": "r²SCAN+U", "program": "dft", "energy_above_hull_meV_per_atom": 5, "magnetic_order": "ferromagnetic", "kind_of_order_is_decided_in_this_method": false}, "notes_on_the_results": {"notes": ["If it's really a metal, free electrons largely hide the infrared lines.", "A separate calculation of its harmonic spectrum, by frozen waves, found no imaginary mode at its own wavevectors.", "The remaining notes are on the crystal's structure and ground state.", "The magnetic order is undecided, since the lowest states are too close to rank with confidence.", "The Fe ions lie on a symmetry axis and, by a rough count from the net moment, may have their d level partly filled. Uniform strains that split it led to no clearly lower state, but no run started from a Jahn–Teller distortion that alternates from ion to ion. So r²SCAN+U could have missed a gap that needs such a distortion, or an order of the orbitals or charges.", "The ground state's Fermi level lies less than 0.1 eV below a gap of about 2.4 eV, with 1 hole between them for every 32 atoms. A functional without exact exchange, or a high symmetry, can spread out a carrier that the real crystal traps.", "The crystal comes out as a metal with its U, which suits insulators: a U favours moments, and an order of charges or orbitals that would open a gap can be missed."]}, "run_times": {"this_property": ["r²SCAN+U relaxation in a fixed cell, 5 runs (32 atoms, 6×6×6 k-mesh, spin-polarised): from 76 s (3 steps) to 3.5 min (5 steps) on 16 vCPUs (AMD EPYC), summing to 10 min.", "r²SCAN+U finite-difference Γ-point phonons with their ground state, 2 runs (32 atoms, 6×6×6 k-mesh, spin-polarised): 2.0 to 3.6 h each on 16 vCPUs.", "r²SCAN+U finite-difference Γ-point phonons with their ground state (32 atoms, 6×6×6 k-mesh, spin-polarised): 92 min on 32 vCPUs (Intel Xeon).", "Together these used 142 vCPU-hours."]}}